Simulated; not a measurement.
{"material": "Pmn2₁ TaIrTe₄(001) on Fm-3m ZrC(100)", "family": "joints between two conductors", "design": {"substrate": "ZrC", "film": "TaIrTe4", "fit": 1}, "method": "One abrupt interface between two stoichiometric slabs in vacuum, at 0 K, with the film strained to the substrate. Indices are on the axes of each space group's standard setting. Each crystal was relaxed beforehand in r²SCAN+rVV10 in VASP. The learned potential PET-MAD ranked its faces and endings, and with D3 chose the arrangement, and but for magnetic metals and some other magnets set the film's thinning and inner displacements and each slab's far face, which DFT holds as they are. r²SCAN+rVV10 in our DFT code (PAW, 480 eV, dipole correction) relaxed up to 6 Å on each side of the interface, and the same atoms of each slab alone, for up to three pairs of endings. The values are those of the pair with the highest work of separation less the cost of its two cuts, which is the potential's less what the bare slabs gain in DFT.", "check_against_measurements": {"summary": "The works were compared with published values for 30 pairs. The 6 pairs of solid elements, whose values rest on estimated surface energies, were 0.27 J/m² off (root mean square), but the 24 of a metal on a carbide, nitride or boride, mostly measured as liquid drops and then raised by 28% (the median by which the solid metals' calculated surface energies exceed their liquids' measured surface tensions), were 1.3 J/m² too high on average, and their differences hardly beat predicting none (1.15 against 1.26 J/m²). The work functions of 41 faces, nearly all of elements, were 0.31 eV off, and 0.11 eV too low on average. Works between other compounds, and the distance, are unchecked. About a fifth of the library was added after this comparison: most of its magnets, ordered alloys and semimetals, every crystal of over 24 atoms, and those with Pr, Nd or a noble gas.", "properties": {"work of separation": {"bar": "missed, with an error in a change of 1.18 J/m², against a bar of 0.45 and 1.44 for predicting no change", "least_change_taken_as_resolved": "1.45 J/m²"}, "contact potential": {"bar": "missed, with an error in a change of 0.41 eV, against a bar of 0.30 and 0.82 for predicting no change", "least_change_taken_as_resolved": "0.45 eV"}}}, "warnings": ["Nothing tests how far the two crystals would react in time, or whether this interface could be grown. Other faces, endings or oxygen contents can give very different values."], "caution": "Some of these results are doubtful; see the notes after them.", "substrate": {"formula": "ZrC", "space_group": "Fm-3m", "lattice_lengths_A": [4.705, 4.705, 4.705], "face": "(100)", "cells_in_the_ending": 1, "outer_planes_before_relaxing": "ZrC, ZrC at 2.4 Å", "on_the_relaxed_bare_face": "each element's outermost atom lies at a depth of 0.0 Å for C and 0.1 Å for Zr", "bare_work_function_eV": 4.2}, "film": {"formula": "TaIrTe4", "space_group": "Pmn2_1", "lattice_lengths_A": [3.817, 12.539, 13.399], "face": "(001)", "cells_in_the_ending": 1, "outer_planes_before_relaxing": "Te₂, Te₂ at 0.6 Å, Ta₂Ir₂ at 2.0 Å", "on_the_relaxed_bare_face": "each element's outermost atom lies at a depth of 0.0 Å for Te, 1.9 Å for Ta and 2.0 Å for Ir", "note": "The lattice lengths are the unstrained crystal's, and the bare levels the strained film's.", "bare_work_function_eV": 4.52}, "fit": "3 cells of TaIrTe₄(001) on 13 of ZrC(100), with [010] along [015], in 143.9 Å² and 202 atoms; the film is strained by +4.8% and −4.3% in the plane and −0.6% along its normal", "values": {"work_of_separation_J_per_m2": 0.64, "shortest_distance_across_A": 2.99, "contact_potential_eV": 0.33}, "standard_errors": {"contact_potential_eV": 0.12}, "definitions": {"work_of_separation_J_per_m2": "The energy to part the interface into two relaxed slabs, with the film still strained.", "shortest_distance_across_A": "The shortest distance between an atom of the substrate and one of the film.", "contact_potential_eV": "The film's work function less the substrate's, on the bare faces that join.", "standard_errors": "Rough allowances for tied endings, a field in a slab, charge in r²SCAN's bands or a semimetal's gap on the k-mesh. They aren't statistical, and leave out the method's own error."}, "search": ["the learned potential PET-MAD, with D3's dispersion, relaxed 32 placings, and has a work of separation of 0.88 J/m² for this one", "ZrC ends, before relaxing and in one cell of its face, in ZrC, ZrC at 2.4 Å", "TaIrTe₄ ends, before relaxing and in one cell of its face, in Te₂, Te₂ at 0.6 Å, Ta₂Ir₂ at 2.0 Å"], "other_endings": [], "bonding": "shortest distance across 2.99 Å (Te–Zr, the film's atom first); contacts within 1.17 times their covalent radii and 0.7 Å of both atoms' shortest: Te–Zr 7.6 per nm² at 2.99–3.65 Å", "structure": {"cell_A": [[-9.982, -6.654, 0.0], [6.654, -9.982, 0.0], [0.0, 0.0, 35.84]], "symbols": "Zr C Zr C Zr C Zr C Zr C Zr C Zr C Zr C Zr C Zr C Zr C Zr C Zr C Zr C Zr C Zr C Zr C Zr C Zr C Zr C Zr C Zr C Zr C Zr C Zr C Zr C Zr C Zr C Zr C Zr C Zr C Zr C Zr C Zr C Zr C Zr C Zr C Zr C Zr C Zr C Zr C Zr C Zr C Zr C Zr C Zr C Zr C Zr C Zr C Zr C Zr C Zr C Zr C Zr C Zr C Zr C Zr C Zr C Zr C Zr C Zr C Zr C Zr C Zr C Zr C Te Te Te Te Ta Ir Ir Ta Te Te Te Te Te Te Te Te Ta Ir Ir Ta Te Te Te Te Te Te Te Te Ta Ir Ir Ta Te Te Te Te Te Te Te Te Ta Ir Ir Ta Te Te Te Te Te Te Te Te Ta Ir Ir Ta Te Te Te Te Te Te Te Te Ta Ir Ir Ta Te Te Te Te", "substrate_atoms": 130, "positions_from_the_learned_potential_A": [[-6.66, -9.98, 6.67], [-4.99, -8.32, 6.59], [-4.99, -8.32, 8.96], [-6.66, -9.98, 8.92], [-6.65, -9.98, 11.28], [-4.99, -8.32, 11.28], [-4.99, -8.32, 13.63], [-6.65, -9.99, 13.66], [-6.64, -9.98, 15.97], [-5.0, -8.33, 15.93], [-6.66, -6.66, 6.67], [-4.99, -4.99, 6.59], [-4.99, -4.99, 8.96], [-6.66, -6.66, 8.92], [-6.65, -6.65, 11.28], [-4.99, -4.99, 11.28], [-4.99, -4.99, 13.62], [-6.65, -6.66, 13.67], [-6.66, -6.65, 15.91], [-5.0, -4.97, 15.9], [-3.33, -13.31, 6.67], [-1.67, -11.65, 6.59], [-1.66, -11.64, 8.96], [-3.33, -13.31, 8.92], [-3.33, -13.31, 11.28], [-1.66, -11.65, 11.28], [-1.66, -11.65, 13.62], [-3.33, -13.31, 13.66], [-3.33, -13.31, 15.96], [-1.65, -11.65, 15.92], [-3.33, -9.98, 6.67], [-1.67, -8.32, 6.59], [-1.66, -8.32, 8.96], [-3.33, -9.98, 8.92], [-3.33, -9.98, 11.28], [-1.66, -8.32, 11.28], [-1.66, -8.32, 13.62], [-3.32, -9.98, 13.65], [-3.32, -9.98, 15.92], [-1.66, -8.31, 15.92], [-3.33, -6.66, 6.67], [-1.67, -4.99, 6.59], [-1.66, -4.99, 8.96], [-3.33, -6.66, 8.92], [-3.33, -6.65, 11.28], [-1.66, -4.99, 11.28], [-1.66, -4.99, 13.62], [-3.33, -6.66, 13.65], [-3.32, -6.65, 15.92], [-1.67, -5.0, 15.93], [-3.33, -3.33, 6.67], [-1.67, -1.67, 6.59], [-1.66, -1.66, 8.96], [-3.33, -3.33, 8.92], [-3.33, -3.33, 11.28], [-1.66, -1.66, 11.28], [-1.66, -1.67, 13.63], [-3.32, -3.33, 13.65], [-3.33, -3.34, 15.95], [-1.64, -1.68, 15.93], [-0.0, -13.31, 6.67], [1.66, -11.65, 6.59], [1.66, -11.64, 8.96], [-0.0, -13.31, 8.92], [0.0, -13.31, 11.28], [1.66, -11.65, 11.28], [1.67, -11.65, 13.62], [0.0, -13.31, 13.63], [0.01, -13.3, 15.9], [1.68, -11.64, 15.93], [-0.0, -9.98, 6.67], [1.66, -8.32, 6.59], [1.66, -8.32, 8.96], [-0.0, -9.98, 8.92], [0.0, -9.98, 11.28], [1.66, -8.32, 11.28], [1.66, -8.32, 13.62], [0.0, -9.99, 13.66], [0.02, -9.98, 15.94], [1.66, -8.34, 15.92], [-0.0, -6.66, 6.67], [1.66, -4.99, 6.59], [1.66, -4.99, 8.96], [-0.0, -6.66, 8.92], [0.0, -6.65, 11.28], [1.66, -4.99, 11.28], [1.67, -4.99, 13.63], [0.0, -6.66, 13.66], [-0.01, -6.66, 15.93], [1.66, -4.99, 15.94], [-0.0, -3.33, 6.67], [-8.32, -8.32, 6.59], [-8.32, -8.32, 8.96], [-0.0, -3.33, 8.92], [0.0, -3.33, 11.28], [-8.32, -8.32, 11.28], [-8.31, -8.33, 13.62], [0.0, -3.34, 13.63], [0.0, -3.33, 15.9], [-8.31, -8.33, 15.92], [6.65, -9.98, 6.67], [-1.67, -14.98, 6.59], [-1.66, -14.97, 8.96], [6.65, -9.98, 8.92], [0.0, 0.0, 11.28], [-1.66, -14.97, 11.28], [-1.67, -14.97, 13.62], [0.0, -0.0, 13.67], [-9.97, -6.66, 15.93], [-1.67, -14.97, 15.93], [3.32, -9.98, 6.67], [4.99, -8.32, 6.59], [4.99, -8.32, 8.96], [3.32, -9.98, 8.92], [3.33, -9.98, 11.28], [4.99, -8.32, 11.28], [5.0, -8.32, 13.63], [3.33, -9.99, 13.65], [3.33, -9.99, 15.92], [4.98, -8.31, 15.92], [3.32, -6.66, 6.67], [-4.99, -11.65, 6.59], [-4.99, -11.64, 8.96], [3.32, -6.66, 8.92], [3.33, -6.65, 11.28], [-4.99, -11.65, 11.28], [-4.99, -11.64, 13.63], [3.33, -6.66, 13.65], [3.33, -6.66, 15.92], [-4.98, -11.64, 15.94], [-0.24, -8.48, 29.25], [-5.37, -11.89, 29.22], [-3.88, -8.5, 28.78], [1.06, -5.2, 28.64], [-1.78, -7.11, 27.4], [-6.94, -10.54, 27.42], [1.23, -7.49, 27.24], [-3.92, -10.94, 27.23], [3.2, -6.18, 26.04], [-1.82, -9.54, 25.87], [-0.32, -6.12, 25.42], [-5.47, -9.56, 25.39], [2.24, -4.42, 22.67], [-2.61, -7.62, 22.6], [-4.1, -11.06, 22.18], [0.89, -7.68, 22.02], [3.8, -5.78, 20.83], [-1.07, -8.99, 20.77], [0.75, -5.38, 20.64], [-4.17, -8.61, 20.71], [-1.18, -6.71, 19.39], [-6.22, -10.02, 19.24], [2.31, -6.76, 18.87], [-2.64, -10.07, 18.91], [1.98, -11.81, 29.25], [-3.15, -15.22, 29.22], [-1.66, -11.83, 28.78], [3.28, -8.52, 28.64], [0.44, -10.43, 27.4], [-4.72, -13.87, 27.42], [3.45, -10.82, 27.24], [-1.7, -14.26, 27.23], [5.42, -9.5, 26.04], [0.4, -12.86, 25.87], [1.9, -9.45, 25.42], [-3.25, -12.89, 25.39], [4.51, -7.78, 22.62], [-0.38, -10.97, 22.61], [-1.83, -14.44, 22.13], [3.1, -11.01, 22.01], [6.06, -9.16, 20.76], [1.15, -12.32, 20.75], [2.94, -8.7, 20.63], [-1.87, -12.01, 20.68], [0.96, -10.03, 19.37], [-3.94, -13.38, 19.23], [4.47, -10.08, 18.84], [-0.34, -13.42, 18.86], [-2.46, -5.15, 29.25], [-7.59, -8.56, 29.22], [-6.1, -5.17, 28.78], [-1.16, -1.87, 28.64], [-4.0, -3.78, 27.4], [-9.16, -7.21, 27.42], [-0.99, -4.16, 27.24], [-6.13, -7.61, 27.23], [0.98, -2.85, 26.04], [-4.04, -6.21, 25.87], [-2.54, -2.79, 25.42], [-7.68, -6.23, 25.39], [-0.03, -1.1, 22.68], [-4.83, -4.31, 22.57], [-6.36, -7.73, 22.24], [-1.32, -4.36, 22.02], [1.55, -2.43, 20.85], [-3.28, -5.67, 20.76], [-1.49, -2.06, 20.62], [-6.22, -5.45, 20.62], [-3.45, -3.37, 19.34], [-8.35, -6.75, 19.21], [0.09, -3.41, 18.89], [-4.63, -6.77, 18.73]], "relaxed_positions_A": [[-6.66, -9.98, 6.67], [-4.99, -8.32, 6.59], [-4.99, -8.32, 8.96], [-6.66, -9.98, 8.92], [-6.65, -9.98, 11.28], [-4.99, -8.32, 11.28], [-4.99, -8.32, 13.62], [-6.65, -9.99, 13.66], [-6.64, -9.98, 15.98], [-5.0, -8.33, 15.95], [-6.66, -6.66, 6.67], [-4.99, -4.99, 6.59], [-4.99, -4.99, 8.96], [-6.66, -6.66, 8.92], [-6.65, -6.65, 11.28], [-4.99, -4.99, 11.28], [-4.99, -4.99, 13.62], [-6.66, -6.66, 13.66], [-6.67, -6.65, 15.91], [-5.01, -4.97, 15.93], [-3.33, -13.31, 6.67], [-1.67, -11.65, 6.59], [-1.66, -11.64, 8.96], [-3.33, -13.31, 8.92], [-3.33, -13.31, 11.28], [-1.66, -11.65, 11.28], [-1.66, -11.65, 13.62], [-3.33, -13.31, 13.66], [-3.34, -13.31, 15.96], [-1.67, -11.65, 15.93], [-3.33, -9.98, 6.67], [-1.67, -8.32, 6.59], [-1.66, -8.32, 8.96], [-3.33, -9.98, 8.92], [-3.33, -9.98, 11.28], [-1.66, -8.32, 11.28], [-1.66, -8.32, 13.62], [-3.33, -9.98, 13.65], [-3.31, -9.98, 15.9], [-1.65, -8.3, 15.94], [-3.33, -6.66, 6.67], [-1.67, -4.99, 6.59], [-1.66, -4.99, 8.96], [-3.33, -6.66, 8.92], [-3.33, -6.65, 11.28], [-1.66, -4.99, 11.28], [-1.66, -4.99, 13.62], [-3.33, -6.65, 13.65], [-3.33, -6.65, 15.92], [-1.68, -5.0, 15.95], [-3.33, -3.33, 6.67], [-1.67, -1.67, 6.59], [-1.66, -1.66, 8.96], [-3.33, -3.33, 8.92], [-3.33, -3.33, 11.28], [-1.66, -1.66, 11.28], [-1.66, -1.66, 13.63], [-3.33, -3.33, 13.66], [-3.34, -3.33, 15.94], [-1.65, -1.68, 15.97], [-0.0, -13.31, 6.67], [1.66, -11.65, 6.59], [1.66, -11.64, 8.96], [-0.0, -13.31, 8.92], [0.0, -13.31, 11.28], [1.66, -11.65, 11.28], [1.67, -11.65, 13.62], [-0.0, -13.3, 13.63], [0.0, -13.31, 15.89], [1.67, -11.64, 15.95], [-0.0, -9.98, 6.67], [1.66, -8.32, 6.59], [1.66, -8.32, 8.96], [-0.0, -9.98, 8.92], [0.0, -9.98, 11.28], [1.66, -8.32, 11.28], [1.66, -8.32, 13.62], [0.0, -9.98, 13.66], [0.02, -9.98, 15.93], [1.66, -8.34, 15.94], [-0.0, -6.66, 6.67], [1.66, -4.99, 6.59], [1.66, -4.99, 8.96], [-0.0, -6.66, 8.92], [0.0, -6.65, 11.28], [1.66, -4.99, 11.28], [1.67, -4.99, 13.63], [-0.0, -6.65, 13.66], [-0.02, -6.66, 15.92], [1.66, -5.0, 15.97], [-0.0, -3.33, 6.67], [-8.32, -8.32, 6.59], [-8.32, -8.32, 8.96], [-0.0, -3.33, 8.92], [0.0, -3.33, 11.28], [-8.32, -8.32, 11.28], [-8.32, -8.33, 13.63], [0.0, -3.33, 13.64], [-0.0, -3.34, 15.92], [-8.31, -8.33, 15.94], [6.65, -9.98, 6.67], [-1.67, -14.98, 6.59], [-1.66, -14.97, 8.96], [6.65, -9.98, 8.92], [0.0, 0.0, 11.28], [-1.66, -14.97, 11.28], [-1.67, -14.97, 13.62], [-0.0, -0.0, 13.67], [-9.96, -6.66, 15.94], [-1.67, -14.97, 15.95], [3.32, -9.98, 6.67], [4.99, -8.32, 6.59], [4.99, -8.32, 8.96], [3.32, -9.98, 8.92], [3.33, -9.98, 11.28], [4.99, -8.32, 11.28], [4.99, -8.32, 13.63], [3.33, -9.99, 13.65], [3.33, -9.99, 15.92], [4.99, -8.32, 15.96], [3.32, -6.66, 6.67], [-4.99, -11.65, 6.59], [-4.99, -11.64, 8.96], [3.32, -6.66, 8.92], [3.33, -6.65, 11.28], [-4.99, -11.65, 11.28], [-4.99, -11.64, 13.63], [3.33, -6.66, 13.66], [3.32, -6.66, 15.92], [-4.99, -11.65, 15.95], [-0.28, -8.46, 29.38], [-5.41, -11.87, 29.36], [-3.93, -8.48, 28.91], [1.02, -5.18, 28.78], [-1.83, -7.09, 27.53], [-6.99, -10.52, 27.55], [1.19, -7.47, 27.37], [-3.96, -10.92, 27.36], [3.16, -6.16, 26.18], [-1.87, -9.52, 26.0], [-0.37, -6.1, 25.55], [-5.51, -9.54, 25.52], [2.22, -4.4, 22.78], [-2.61, -7.56, 22.66], [-4.09, -11.01, 22.23], [0.88, -7.65, 22.11], [3.77, -5.75, 20.92], [-1.07, -8.94, 20.84], [0.75, -5.35, 20.73], [-4.06, -8.58, 20.7], [-1.19, -6.66, 19.45], [-6.2, -9.98, 19.34], [2.31, -6.73, 18.95], [-2.56, -10.03, 18.89], [1.93, -11.79, 29.38], [-3.19, -15.2, 29.36], [-1.71, -11.81, 28.91], [3.24, -8.5, 28.78], [0.39, -10.41, 27.53], [-4.77, -13.85, 27.55], [3.41, -10.8, 27.37], [-1.74, -14.24, 27.36], [5.38, -9.48, 26.18], [0.35, -12.84, 26.0], [1.85, -9.43, 25.55], [-3.29, -12.87, 25.52], [4.45, -7.73, 22.75], [-0.37, -10.91, 22.66], [-1.86, -14.38, 22.18], [3.11, -10.98, 22.1], [5.98, -9.1, 20.86], [1.17, -12.28, 20.82], [2.95, -8.68, 20.74], [-1.84, -11.93, 20.72], [0.98, -9.97, 19.45], [-3.94, -13.33, 19.33], [4.46, -10.04, 18.9], [-0.34, -13.31, 18.86], [-2.5, -5.13, 29.38], [-7.63, -8.54, 29.36], [-6.14, -5.15, 28.91], [-1.2, -1.85, 28.78], [-4.04, -3.76, 27.53], [-9.21, -7.19, 27.55], [-1.03, -4.14, 27.37], [-6.18, -7.59, 27.36], [0.94, -2.83, 26.18], [-4.08, -6.19, 26.0], [-2.58, -2.77, 25.55], [-7.73, -6.21, 25.52], [-0.04, -1.06, 22.76], [-4.83, -4.26, 22.63], [-6.31, -7.68, 22.21], [-1.31, -4.32, 22.09], [1.54, -2.42, 20.94], [-3.27, -5.61, 20.83], [-1.49, -2.03, 20.71], [-6.23, -5.29, 20.64], [-3.44, -3.33, 19.41], [-8.39, -6.69, 19.33], [0.12, -3.36, 18.95], [-4.65, -6.68, 18.79]], "largest_force_eV_per_A": 0.049}, "notes_on_the_results": {"warnings": ["TaIrTe₄ has few states at its Fermi level, which its faces, strain or doping can therefore move, and it's calculated without spin–orbit coupling. On this k-mesh its slab shows a gap of 0.24 eV, within which that level is unsure, and the standard errors allow half of it."]}, "run_times": ["structure search with the learned potential PET-MAD and D3 (202 atoms): 329 s on 16 vCPUs (AMD EPYC).", "r²SCAN+rVV10 relaxation of a slab in our DFT code, 3 runs (72 to 202 atoms): 41 to 1,009 s each on 16 vCPUs (AMD EPYC).", "r²SCAN+rVV10 single point of a slab in our DFT code (202 atoms): 316 s on 60 vCPUs (Intel Xeon).", "r²SCAN+rVV10 single point of a slab in our DFT code, 2 runs (72 to 130 atoms): 86 to 93 s each on 16 vCPUs (AMD EPYC)."]}